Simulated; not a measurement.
{"formula": "Zr12Zn3In", "space_group": "P4/mmm", "property": "Bader charges", "method": {"name": "r²SCAN, with Bader's analysis of the density", "program": "our DFT code", "known_error": "In our tests on over 100 crystals, our DFT code's and VASP's mean charges of an element differed by 0.01 e in the median, and by about 0.3 e at most, in perchlorates, where our DFT code's match a calculation with all the electrons."}, "notes": ["Sites are numbered by element in the order of the structure's list, and are given only where an element's atoms differ by 0.05 e or more.", "A Bader charge is not an oxidation state: in a salt it's usually smaller, and in an alloy it also counts how the atoms share the space.", "Our own script averages the atoms' charges, and gives any maximum of the density on a bond between two like atoms of a non-metal or metalloid to those atoms.", "Electrons between the atoms, as in an electride, count as an atom's unless the density has a maximum there."], "structure": {"cell": {"a": 4.377, "c": 17.48}, "sites": [["Zr", "1a", 0, 0, 0], ["Zr", "1b", 0, 0, 0.5], ["Zr", "2g", 0, 0, 0.2463], ["Zr", "4i", 0, 0.5, 0.1234], ["Zr", "4i", 0, 0.5, 0.3697], ["Zn", "1c", 0.5, 0.5, 0], ["Zn", "2h", 0.5, 0.5, 0.2463], ["In", "1d", 0.5, 0.5, 0.5]], "relaxed_in": "r²SCAN", "starting_structure": "a calculated one from the Alexandria database"}, "values": {"mean_charges_e": {"Zr": 0.47, "Zn": -1.39, "In": -1.51}, "charges_of_unlike_sites_e": {"Zr1": 0.44, "Zr2": 0.58, "Zr3": 0.42, "Zr4": 0.48, "Zr5": 0.47}, "mean_basin_volumes_Å3": {"Zr": 19.8, "Zn": 23.1, "In": 28.1}}, "ground_state": {"method": "r²SCAN", "program": "our DFT code", "energy_above_hull_meV_per_atom": 28, "magnetic_order": "none"}, "run_times": {"this_property": ["Our DFT code, r²SCAN single point with Bader charges (16 atoms, 676 k-points): 26 s on 16 vCPUs (AMD EPYC)."]}}